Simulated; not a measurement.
{"formula": "AmI3", "space_group": "R-3", "property": "lattice thermal conductivity", "of": {"temperature_K": 300}, "method": {"name": "the phonons' Boltzmann equation with three-phonon, four-phonon and isotope scattering but none by electrons or spins, and wave-like tunnelling between branches, on forces from r²SCAN+rVV10", "program": "The DFT code, phono3py 4.13 and FourPhonon 1.3, with our own scripts for the force constants", "known_error": "In our test on six metals, against the lattice's part in published calculations that have the electrons' scattering, three came within 15% and three were about 2 to 4 times too high, and four carbides and nitrides that we checked for their high values were 4 to 9 times too high."}, "notes": ["The conductivity is a mean over directions, for the perfect lattice as it is at 0 K, whether or not that survives to this temperature.", "The force constants were fitted to the forces in 170 randomly displaced supercells, without the long-range forces of Born charges, which need a gap.", "Across weak bonds the value is the least sure: in three layered crystals, other random supercells moved it by 11 to 24%, and the ratio of the best direction to the worst by up to 37%.", "The forces are those of the ferromagnetic state that was calculated, at 0 K. Heat that the spins carry is left out, and so is their scattering of phonons. That scattering would lower the lattice's part, above all where the spins are disordered.", "The strongest bonds set the cubic forces' share, which says little of a loosely held atom.", "The carriers' medians are weighted by the heat that each mode carries, and that of the free path needn't be the product of the other two. These medians follow whichever modes still carry the heat, so more scattering can raise them.", "Branches are counted from the lowest at each wavevector.", "The phonons' mesh has 1,089 wavevectors, and a listed mode's share of the heat is that of all its equivalent wavevectors together. The modes nearest Γ also stand for the longer waves that the mesh misses, so their shares, and those of the lowest frequencies, depend on the mesh. The four-phonon rates are sampled at random, so the lifetime and share of a mode that is scattered mostly that way can be far off.", "Tunnelling between branches is in the conductivity, and is left out of the shares of the heat and of the medians.", "The heat capacity and the diffusivity too are the vibrations' alone.", "The supercells' electrons are smeared by 0.2 eV, which weakens any anomaly that comes from the Fermi surface.", "Am is taken as one isotope, and the defects that radioactive decay leaves in a real crystal, which lower its conductivity, are left out.", "Wavevectors q are in the reciprocal axes of the conventional cell.", "The vibrations are calculated without spin–orbit coupling, which can shift them with such heavy atoms.", "We haven't tested the vibrations of any compound of Np, Pu, Am or Cm against measurement.", "The remaining notes are on the crystal's structure and ground state.", "Nearly all the compounds of Am from which the hull is built are copies of like elements' compounds, so a missing competing phase is likelier than usual.", "A partly filled 5f shell has several states in r²SCAN, and a calculation can end in one that is up to 0.1 eV per atom above the lowest, with another gap and another ranking of the magnetic orders. In our tests against measurement, r²SCAN bound trivalent americium too weakly, by about 0.8 eV for each Am atom, and tetravalent by 0.4. So it can make americium divalent where it really isn't.", "The ground state's moments on americium are the spins alone, without the orbital moments that spin–orbit coupling brings. In trivalent americium, the usual kind, the orbital moment cancels the spin, so americium may really have no moment.", "r²SCAN+rVV10 can give a metal moments that are too large, or that the real one lacks, and can choose the wrong order."], "caution": "Some of these results are doubtful; see the notes after them.", "values": {"conductivity_W_per_m_K": 0.31, "conductivity_by_axis_W_per_m_K": {"a": 0.35, "b": 0.35, "c": 0.23}, "isotopically_pure_conductivity_W_per_m_K": 0.31, "conductivity_in_100_nm_grains_W_per_m_K": 0.28, "conductivity_by_axis_within_one_100_nm_grain_W_per_m_K": {"a": 0.31, "b": 0.31, "c": 0.2}, "frequency_below_which_heat_is_carried_in_100_nm_grains_cm-1": {"50%": 18, "90%": 43}, "percent_of_heat_by_the_lowest_three_branches_in_100_nm_grains": 77, "lattice_thermal_diffusivity_mm2_per_s": 0.33, "isochoric_heat_capacity_MJ_per_m3_K": 0.93, "heat_carriers": {"median_free_path_nm": 8.3, "median_speed_km_per_s": 0.87, "median_lifetime_ps": 7.6, "percent_of_heat_capacity_that_carries_half_the_heat": 1.9}, "frequency_below_which_heat_is_carried_cm-1": {"50%": 17, "90%": 41}, "percent_of_heat_by_frequency_cm-1": {"0 to 10": 26, "10 to 20": 33, "20 to 30": 22, "30 to 40": 9, "40 to 50": 4, "50 to 60": 1, "60 to 70": 0, "70 to 80": 0, "80 to 90": 1, "over 90": 5}, "percent_of_heat_by_branch": {"1": 26, "2": 26, "3": 27, "4": 5, "5": 1, "6": 1, "7 to 24": 14}, "modes_that_carry_the_most_heat": [{"branch": 3, "at": "q = (1/11, 0, 0)", "equivalent_wavevectors": 6, "frequency_cm-1": 8, "speed_km_per_s": 1.7, "lifetime_ps": 38, "percent_of_heat": 4.7}, {"branch": 1, "at": "q = (1/11, 0, 0)", "equivalent_wavevectors": 6, "frequency_cm-1": 3, "speed_km_per_s": 0.72, "lifetime_ps": 110, "percent_of_heat": 2.4}, {"branch": 2, "at": "q = (1/11, 0, 0)", "equivalent_wavevectors": 6, "frequency_cm-1": 5, "speed_km_per_s": 1.1, "lifetime_ps": 43, "percent_of_heat": 2.1}, {"branch": 1, "at": "q = (1/11, 0, 1/3)", "equivalent_wavevectors": 6, "frequency_cm-1": 6, "speed_km_per_s": 1.1, "lifetime_ps": 40, "percent_of_heat": 1.9}, {"branch": 1, "at": "q = (0, 1/11, 1/3)", "equivalent_wavevectors": 6, "frequency_cm-1": 6, "speed_km_per_s": 0.99, "lifetime_ps": 37, "percent_of_heat": 1.5}, {"branch": 3, "at": "q = (0, 1/11, 1/3)", "equivalent_wavevectors": 6, "frequency_cm-1": 12, "speed_km_per_s": 1.6, "lifetime_ps": 13, "percent_of_heat": 1.5}, {"branch": 2, "at": "q = (0, 1/11, 1/3)", "equivalent_wavevectors": 6, "frequency_cm-1": 7, "speed_km_per_s": 1.1, "lifetime_ps": 31, "percent_of_heat": 1.5}, {"branch": 3, "at": "q = (1/11, 0, 1/3)", "equivalent_wavevectors": 6, "frequency_cm-1": 11, "speed_km_per_s": 1.6, "lifetime_ps": 13, "percent_of_heat": 1.4}], "heat_capacity_weighted_anharmonic_linewidth_percent_of_frequency": 3.7, "that_linewidth_without_four_phonon_scattering_percent": 2.2, "cubic_forces_at_classical_thermal_displacements_percent_of_harmonic": 25, "four_phonon_percent_of_heat_carrying_phonons_scattering": 21, "tunnelling_percent_of_conductivity": 17}, "structure": {"cell": {"a": 7.569, "c": 21.19}, "sites": [["Am", "6c", 0, 0, 0.166], ["I", "18f", 0.0017, 0.3467, 0.413]], "relaxed_in": "r²SCAN+rVV10", "starting_structure": "a guess, made by putting other elements into another crystal's structure, with its cell estimated from like compounds, by learned potentials and a fit to DFT's volumes"}, "ground_state": {"method": "r²SCAN+rVV10", "program": "dft", "energy_above_hull_meV_per_atom": 25, "magnetic_order": "ferromagnetic"}, "notes_on_the_results": {"notes": ["In r²SCAN+rVV10 the crystal has no gap, or one of under 0.1 eV. Heat that electrons carry, which is most of a good metal's, is left out, and so is their scattering of phonons. In our test, InAs, InSb and black phosphorus, whose calculated gaps are under 0.1 eV, came within 13% of their measured conductivities. Cu, TiC and θ-TaN came within 15% of the lattice's part in published calculations that have that scattering, but W was 4 times as high. Al was about 2 to 3.5 times as high as published even without it. TiN, HfN, TaC and NbC, which were checked for their high values, were 4 to 9 times as high as published lattice parts.", "The conductivity would be 29% higher without four-phonon scattering, and 1% lower in the relaxation-time approximation.", "Our own correction for the longest sound waves, which phono3py's mesh samples poorly, gives 8% of the conductivity.", "The grains' walls are taken to scatter every phonon. The conductivity in grains includes 0.05 W/(m K) of tunnelling, which was calculated again with the walls' scattering added to the modes' widths. The values by axis within one grain include tunnelling.", "Tunnelling isn't calculated again for the mean values without four-phonon scattering and with one isotope of each element, but is held at 0.05 W/(m K).", "By the fitted force constants, the lowest optical mode at Γ is 32 cm⁻¹, with 100% of its kinetic energy on I; and the lowest mode of the waves that double the cell, at q = (0, 0, 3/2), is 15 cm⁻¹, moving the atoms mostly perpendicular to c, with 57% of its kinetic energy on I and 43% on Am. Under 40 cm⁻¹ the fit can be off by tens of cm⁻¹, and can hide a weak instability. A mode can be low because its atoms are heavy, so these shares needn't show which atom is held most loosely.", "The fitted force constants give no imaginary phonon.", "Its stability wasn't tested further by a spectrum from frozen waves.", "The remaining notes are on the crystal's structure and ground state.", "The crystal lies 25 meV per atom above another structure of this formula, one built by analogy with a form of PuI₃, in space group Cmcm.", "r²SCAN puts the filled 5f levels of americium too high and the empty ones too low, which can close a gap, and then makes its magnetic order unreliable. Such salts are usually insulators, so the real crystal may well have a gap.", "Spin–orbit coupling takes the ground state's density of states at the Fermi level from 0.61 to 1.22 per eV per atom. So large a change may come from a sharp peak, and is then unreliable."]}, "run_times": {"this_property": ["Drawing of randomly displaced supercells: 2 s on 4 vCPUs (AMD EPYC).", "r²SCAN+rVV10 single point, 127 runs (spin-polarised): from 3.8 min (24 atoms, 18 k-points) to 84 min (40 atoms, 24 k-points) on 16 vCPUs, summing to 46 h.", "r²SCAN+rVV10 single point, 47 runs (spin-polarised): from 8.2 min (24 atoms, 24 k-points) to 77 min (40 atoms, 16 k-points) on 32 vCPUs, summing to 21 h.", "r²SCAN+rVV10 single point, with its SCF unconverged, 32 runs (spin-polarised): from 12 min (32 atoms, 12 k-points) to 45 min (40 atoms, 16 k-points) on 16 vCPUs, summing to 15 h.", "phono3py and FourPhonon, phonon Boltzmann transport with three-phonon scattering and randomly sampled four-phonon processes, after a fit of force constants to given forces (8 atoms, 1,089 three-phonon q-points): 2.3 min on 16 vCPUs (AMD EPYC).", "Together these used 1647 vCPU-hours."]}}